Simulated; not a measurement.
{"property": "XPS core-level shifts at a defect", "host": "rhombohedral LaAlO₃", "formula": "LaAlO3", "space_group": "R-3c", "defect": "Co on a site of Al", "symbol": "Co_Al(0)", "charge": 0, "series": ["Core-level shifts of the host's atoms around a guest on a site of Al in rhombohedral LaAlO₃"], "method": "Every value is calculated by DFT, and not measured, in the plane-wave PAW program VASP 6.6.1. The cell has 160 sites, on a lattice from r²SCAN in our DFT code, with one mean-value k-point, a cutoff of 410 eV and the PAW files Al_GW, Co, La and O. The start is the lowest state of this charge in an earlier search of many sites, shapes and spins, in r²SCAN and HSE06. Its relaxation is in the meta-GGA r²SCAN, as a closed shell. That state's bonds, charges and core levels are used to choose at most three atoms, within 5.5 Å of the defect. On that structure, r²SCAN, the screened hybrid HSE06 and the GGA PBEsol give each one's binding energy as the difference of two total energies (ΔSCF), without and with a whole core hole. Its electron leaves the cell, the valence electrons relax, and the atoms and the other core electrons are held. The hole has no spin, and there is no spin–orbit coupling. Such an energy holds a constant of the PAW file, so only its shift is given, from a reference in the same supercell. Our own code aligns each cell with the perfect one by its far atoms' core levels, and takes out the potential of a charged defect's images, as Kumagai and Oba's point charges (Phys. Rev. B 89, 195205) in the crystal's calculated static permittivity. Bader charges are from critic2, with the smooth valence density summed in the whole density's basins, so they can differ from all-electron ones. The warm-ups start from neutral atoms' density, which in a charged cell draws a harmless warning from VASP's mixer (BRMIX).", "definitions": "A positive shift is to a higher binding energy. It's that between two peaks of one sample, with one Fermi level, in the limit of few defects. A defect that moves the Fermi level also moves all the peaks together, which isn't counted. A charged defect's own potential is counted, with no screening by free carriers or by a nearby defect of the other sign. The initial-state part is from the Kohn–Sham core level in the ground state, and the screening part is the rest, which is negative where the electrons screen the hole better than at the reference. The final state is the one that an SCF with a closed shell reached, and there are no satellites, widths or intensities. Few atoms lie beside a dilute defect, so a shift doesn't show that its peak could be seen. A small v is a vacancy.", "lab_check": "This method missed its lab check, whose mark was a mean miss of 25%. On 36 shifts of a host's atom with one or two known bonds changed, r²SCAN's mean miss was 0.63 eV, or 56% of the measured shifts' mean size (59% in HSE06 and 52% in PBEsol). Of the 34 that were measured at 0.3 eV or more, it gave 33 the right sign and 1 almost no shift, but it gave the smaller shift of Si–H in silicon the wrong sign. All are lines of O, C, Si, Ge or As, so no metal's line was checked, and none was measured at a lone defect in a bulk crystal. They are of the same bond at a surface, at an interface or in a film, where its strain, screening and charge differ. Our shift was too large in 13 of the 14 where our defect was charged (mostly O–H), and too small in 15 of the 22 where it was neutral. On 6 shifts between two forms of a guest, mostly in heavily doped or implanted samples, r²SCAN's mean miss was 2.55 eV (89%), with every sign right. Most of that miss is from two shifts in SiO₂ between forms of opposite charge, which it made about 2.5 times too large.", "known_error": "In our tests in r²SCAN, a cell about twice as large moved 35 shifts at 16 charged defects by a mean 0.02 eV (1.5% of their mean size) and at most 0.08, and 12 shifts at 6 neutral ones by a mean 0.04 eV (6%) and at most 0.15, at a deep defect in silicon. A cutoff of 600 eV with harder PAW files for the light elements moved 20 shifts by a mean 0.01 eV (0.7%). Like atoms' core levels in the perfect cells differ by up to 0.04 eV, and mostly by under 0.01, so a shift of under 0.1 eV means little. Searching 47 defects again, with three times the random moves, found a state that was over 0.1 eV lower at 5 of their 154 stable charges (3%), all in oxides.", "notes": ["Co's own line isn't given, as this defect is the reference for Co's other forms in this crystal.", "In our tests on a few gas molecules, the frozen core of this PAW file for Al put two Al 2p shifts a mean 0.15 eV (12%) off all-electron ΔSCF's in PySCF."], "lines": [{"line": "O 1s", "atom": "O4", "which": "the O whose bonds the defect changes most, or one of several such, which is on or near a site of its own, 1.9 Å from the nearest part of the defect", "neighbours_in_r²SCAN": "1 Al at 1.92 Å, 1 Co at 1.92 Å and 4 La at 2.48 to 2.87 Å", "Bader_charge_in_r²SCAN_e": -1.37, "against": "the line of O in the perfect crystal", "shift_eV": {"r²SCAN": -0.04, "HSE06": 0.0, "PBEsol": -0.02}, "agreement_between_methods": "The three methods agree that it's within 0.1 eV of zero. They span 0.04 eV.", "parts_in_r²SCAN_eV": {"initial_state": 0.33, "screening": -0.37}, "alignment_and_images_included_in_r²SCAN_eV": 0.0, "reference_sites_in_r²SCAN": [{"neighbours": "2 Al at 1.90 Å and 4 La at 2.52 to 2.85 Å", "Bader_charge_e": -1.55}]}, {"line": "Al 2p", "atom": "Al17", "which": "of the Al at and around the defect, the one with the largest initial-state shift, which is on or near a site of its own, 3.8 Å from the nearest part of the defect", "neighbours_in_r²SCAN": "6 O at 1.89 to 1.91 Å", "Bader_charge_in_r²SCAN_e": 2.52, "against": "the line of Al in the perfect crystal", "shift_eV": {"r²SCAN": 0.03, "HSE06": 0.03, "PBEsol": 0.03}, "agreement_between_methods": "The three methods agree that it's within 0.1 eV of zero. They span 0.00 eV.", "parts_in_r²SCAN_eV": {"initial_state": 0.06, "screening": -0.03}, "alignment_and_images_included_in_r²SCAN_eV": 0.0, "reference_sites_in_r²SCAN": [{"neighbours": "6 O at 1.90 Å", "Bader_charge_e": 2.52}]}], "structure_in_r²SCAN": {"shape": "One Co lies on a 6-fold site of Al, with 6 O at 1.92 Å.", "largest_force_eV_per_Å": 0.03, "triplet_above_the_closed_shell_at_this_structure_and_k_point_eV": 0.95, "nearest_and_most_shifted_atoms": {"columns": "atom, x, y and z (Å from the defect's middle), Bader charge (e), and initial-state shift (eV; Al 2p, La 3d and O 1s) from its own site in the perfect crystal, or for one of the defect's own atoms from its reference", "rows": ["Co1 0.000 0.000 0.000 +1.40 –", "O2 0.186 1.563 1.095 -1.37 +0.33", "O3 1.253 -0.940 1.106 -1.37 +0.33", "O4 1.447 0.613 -1.098 -1.37 +0.33", "O5 -1.254 0.940 -1.105 -1.37 +0.33", "O6 -0.186 -1.563 -1.095 -1.37 +0.33", "O7 -1.448 -0.613 1.098 -1.37 +0.33", "La8 0.000 0.000 -3.252 +2.15 -0.02", "La9 0.000 0.000 3.252 +2.15 -0.02", "La10 2.675 1.543 1.086 +2.15 -0.04", "La11 0.001 3.088 -1.085 +2.15 -0.04", "La12 -0.002 -3.088 1.086 +2.15 -0.04", "La13 -2.675 -1.544 -1.085 +2.15 -0.04", "La14 2.674 -1.546 -1.085 +2.15 -0.04", "La15 -2.675 1.546 1.086 +2.15 -0.04", "Al16 2.697 1.562 -2.196 +2.52 +0.06", "Al17 2.701 -1.555 2.197 +2.52 +0.06"]}, "primitive_cell_Å": ["-2.6844 1.5498 4.3704", "-2.6844 -1.5498 -4.3704", "0.0000 -3.0997 4.3704"], "supercell_matrix": [[-1, 1, -1], [-1, 1, 3], [3, 1, -1]], "nearest_image_Å": 13.1}, "run_times": ["r²SCAN relaxation in VASP, with core levels and a triplet's single point (160 atoms): 1,723 s on 16 vCPUs (AMD EPYC).", "r²SCAN relaxation of the perfect cell in VASP, with core levels (160 atoms): 335 s on 16 vCPUs (Intel Xeon).", "r²SCAN single point in VASP, and its Bader charges in critic2, 2 runs (160 atoms): 338 to 593 s each on 16 vCPUs (Intel Xeon).", "r²SCAN single points without a core hole and with each, in VASP, from a semilocal warm-up, 3 runs (160 atoms): 584 to 920 s each on 16 vCPUs (AMD EPYC, Intel Xeon).", "HSE06 single point without a core hole, in VASP, from a semilocal warm-up, 2 runs (160 atoms): 1,939 to 2,102 s each on 16 vCPUs (AMD EPYC, Intel Xeon).", "HSE06 single point with a core hole, in VASP, from a semilocal warm-up, 4 runs (160 atoms): 1,308 to 3,314 s each on 16 vCPUs (AMD EPYC, Intel Xeon).", "PBEsol single points without a core hole and with each, in VASP, from a semilocal warm-up, 3 runs (160 atoms): 439 to 826 s each on 16 vCPUs (AMD EPYC).", "PBEsol single point without a core hole, in VASP, from a semilocal warm-up (160 atoms): 353 s on 16 vCPUs (AMD EPYC)."]}